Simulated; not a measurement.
{"fragment": "CH2CC", "formula": "C3H2", "face": "β-Mo₂N(001)", "about": "Part of a network of reactions for the thermal atomic layer deposition of Mo2N on itself. The slab was cut from the crystal at rev-vdW-DF2's lattice (a = 4.244, c = 7.987 Å), and is 10.3 Å thick, with its lowest 67% of atoms held and Mo and N outermost. In rev-vdW-DF2 it had the lowest surface energy of 12 endings with the film's own formula, of 8 low-index faces that aren't polar, each in its smallest cell. In rev-vdW-DF2's tests of this slab with Cl, CO and an adatom, a finer k-mesh than the energies' moved an energy of adsorption by up to 0.03 eV (1.3%), a wider cell (where the site was the same) by 0.01 eV (0.4%), and more held layers by 0.01 eV (0.6%), where the percentages are of those energies' mean size. In rev-vdW-DF2 3.5% of the bulk crystal's phonon modes are imaginary, down to 125i cm⁻¹, so it may distort, though this slab didn't. By that functional's static energies this ending would take up more N wherever the film is stable, so a lone fragment here binds to a face that would probably be partly covered. Vibrations are taken on a rigid slab, so by the reduced mass the stretch of a bond to one of its N, other than H's, can be a quarter or more too low. The film is taken to be this form of the crystal, though it may grow in another, or be amorphous.", "method": "Plane-wave PAW DFT. rev-vdW-DF2 made the structures and vibrations, from starts that learned potentials proposed, and r²SCAN+rVV10, optB88-vdW and RPBE are single points on those structures. optB88-vdW is close kin to rev-vdW-DF2, so their agreement shows little, and RPBE has no dispersion, so it binds large fragments too weakly. A star marks what is adsorbed. Each fragment is alone in its cell on a clean face, where a film that grows is crowded and rough. Energies are electronic, with no zero-point energy unless they say so. The slab is Mo72N36, with its lowest 72 atoms held, in a cell of 1.08 nm² by 25 Å, with a dipole correction. Its k-mesh is 2×2 shifted for structures and 3×3 shifted for energies, which are extrapolated from a Gaussian smearing of 0.2 eV. Each energy had a search for lower electronic states. rev-vdW-DF2's also tested for a magnet, and the other methods have spin only where it found one. Free molecules and solids were relaxed in rev-vdW-DF2 too, in cells and meshes of their own, and each method has one cutoff for them and the slab. Atoms count as bonded within 1.22 times the sum of their covalent radii plus 0.1 Å, and hollows of different stacking aren't told apart. Wavenumbers are with the slab held still, so by the reduced mass the stretch of a bond to one of its atoms is too low, by up to about half where that atom is much the lighter.", "search": "The learned potential PET-MAD relaxed 112 starts, which were made by docking it at random sites. It then tried 64 changes to the lowest. Another learned potential relaxed 144 more starts. DFT relaxed 2 of the proposed structures.", "known_errors": ["Against 9 binding energies of H, O and small molecules on Ru, Rh and Ir, derived from measurements, the mean absolute error was 0.33 eV (29% of the mean size) in rev-vdW-DF2, 0.49 (43%) in r²SCAN+rVV10, 0.33 (29%) in optB88-vdW and 0.29 (25%) in RPBE. In rev-vdW-DF2, all of them were too strong. RPBE's error is mostly that of NH₃ and two alkanes, which it binds too weakly or not at all. In rev-vdW-DF2, 7 differences between them of over 0.2 eV (0.61 on average) were 25% off, and 100% had the right sign. So rev-vdW-DF2 missed our pass mark (0.2 eV and 25%, with differences under 50% off and 85% right in sign). Trends between faces are barely tested. No measured case had a halogen, a precursor or a large ligand, or was on Mo or a compound.", "A random 75 early fragments were searched again, about three times as hard and from another seed. In rev-vdW-DF2 that found a state over 0.1 eV lower (3% of a mean formation energy) in 6 of them, by at most 0.8 eV. The larger ones among them had had about 50 to 65 starts on PET-MAD, where later ones have 112."], "formation_energy_eV": {"reaction": "3 CH4(g) → CH2CC* + 5 H2(g)", "rev-vdW-DF2": 2.46, "r²SCAN+rVV10": 2.8, "optB88-vdW": 2.52, "RPBE": 3.56, "range": "1.10 eV, 39% of their mean size (0.34 eV without RPBE)", "signs": "agree"}, "in_rev-vdW-DF2": {"bonded": "C to 4 Mo; C to 2 Mo; C to 1 Mo", "bonds_to_the_slab_Å": {"C1–Mo(s)": [2.12, 2.19, 2.31, 2.35], "C2–Mo(s)": [2.15, 2.27], "C3–Mo(s)": [2.32]}, "own_bonds_Å": {"C1–C2": 1.39, "C2–C3": 1.42, "C3–H4": 1.1, "C3–H5": 1.09}, "bader_charge_e": -1.3, "bader_charges_e": {"C1": -0.8, "C2": -0.36, "C3": -0.19, "H4": 0.03, "H5": 0.02}, "work_function_eV": {"clean": 4.15, "with_it": 4.25}, "d_band_centre_of_the_bonded_atoms_when_clean_eV": -0.3, "largest_move_of_a_slab_atom_Å": 0.21, "wavenumbers_cm-1": "202 247 327 360 369 498 553 700 837 1013 1055 1378 1423 2996 3080", "poses_and_their_eV_above_it_on_the_structures_mesh": [["C to 4 Mo; C to 2 Mo; C to 1 Mo", 0.0], ["C to 4 Mo; C to 2 Mo; C to 1 Mo", 0.1]], "structure_Å": "C1 0.00 0.00 0.74; C2 -1.19 -0.06 1.46; C3 -1.84 1.03 2.10; H4 -1.23 1.74 2.67; H5 -2.86 0.89 2.46; Mo(s) -1.63 -1.35 -0.21; Mo(s) 1.31 1.44 -0.26; Mo(s) -1.60 1.47 -0.17; Mo(s) 1.27 -1.38 -0.26"}, "doubts": ["Some of these results are doubtful; see the notes after them."], "notes_on_the_results": {"doubts": ["It had the program's warning on its electronic state: density in vacuum."]}, "run_times": ["a search for a fragment's poses with the learned potential PET-MAD (113 atoms): 601 s on 16 vCPUs (AMD EPYC).", "relaxations with a learned potential, and not DFT (113 atoms): 22 s on one shared H100.", "rev-vdW-DF2 relaxation of a slab, 3 runs (108 to 113 atoms): 56 to 129 s each on 16 vCPUs (AMD EPYC, Intel Xeon).", "rev-vdW-DF2 single point on a slab, with a search for lower electronic states, 3 runs (108 to 113 atoms): 35 to 473 s each on 16 vCPUs (AMD EPYC, Intel Xeon).", "r²SCAN+rVV10 single point on a slab, with a search for lower electronic states, 2 runs (108 to 113 atoms): 332 to 348 s each on 16 vCPUs (Intel Xeon).", "optB88-vdW single point on a slab, with a search for lower electronic states, 2 runs (108 to 113 atoms): 174 to 247 s each on 16 vCPUs (Intel Xeon).", "RPBE single point on a slab, with a search for lower electronic states, 2 runs (108 to 113 atoms): 178 to 180 s each on 16 vCPUs (Intel Xeon).", "rev-vdW-DF2 force constants of an adsorbate by finite differences in the DFT code (113 atoms): 1,957 s on 16 vCPUs (Intel Xeon)."]}